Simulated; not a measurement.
{"formula": "HfZrTiIr", "space_group": "Imm2", "property": "Bader charges", "method": {"name": "r²SCAN, with Bader's analysis of the density", "program": "our DFT code", "known_error": "In our tests on over 100 crystals, our DFT code's and VASP's mean charges of an element differed by 0.01 e in the median, and by about 0.3 e at most, in perchlorates, where our DFT code's match a calculation with all the electrons."}, "notes": ["A Bader charge is not an oxidation state: in a salt it's usually smaller, and in an alloy it also counts how the atoms share the space.", "Our own script averages the atoms' charges, and gives any maximum of the density on a bond between two like atoms of a non-metal or metalloid to those atoms.", "Electrons between the atoms, as in an electride, count as an atom's unless the density has a maximum there.", "The values leave out spin–orbit coupling.", "The remaining notes are on the crystal's structure and ground state.", "r²SCAN can give a metal moments that are too large, or that the real one lacks, and can choose the wrong order."], "structure": {"cell": {"a": 3.344, "b": 4.545, "c": 9.696}, "sites": [["Hf", "2a", 0, 0, 0], ["Zr", "2b", 0, 0.5, 0.2331], ["Ti", "2b", 0, 0.5, 0.7706], ["Ir", "2a", 0, 0, 0.4944]], "relaxed_in": "r²SCAN", "starting_structure": "a calculated one from the Alexandria database"}, "values": {"mean_charges_e": {"Hf": 0.98, "Zr": 0.79, "Ti": 0.73, "Ir": -2.49}, "mean_basin_volumes_Å3": {"Hf": 16.6, "Zr": 16.7, "Ti": 13.2, "Ir": 27.1}}, "ground_state": {"method": "r²SCAN", "program": "our DFT code", "energy_above_hull_meV_per_atom": 96, "magnetic_order": "antiferromagnetic"}, "run_times": {"this_property": ["Our DFT code, r²SCAN single point with Bader charges (8 atoms, 1,536 k-points, spin-polarised): 3.0 min on 16 vCPUs (AMD EPYC)."]}}